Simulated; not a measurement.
{"formula": "Sr2InVO6", "space_group": "Fm-3m", "property": "relaxed structure and formation energy", "method": {"name": "r²SCAN", "program": "dft", "known_error": "On oxides and halides in our tests, it missed measured formation enthalpies by 0.07 eV per atom and volumes by 1% on average. Its competing phases and elements may have used any of our builds. Put on one zero, their energies agreed within 0.13 meV per atom in nine of ten, but about one magnetic run in fifty ended in another state."}, "notes": ["A learned potential took the relaxation's first steps, and DFT finished it. No distortion of lower symmetry was looked for, except any that an order of spins or orbitals brings, so the crystal may be unstable against one.", "The hull is built from a list of measured and predicted phases of these elements, in the same method. Most of those were relaxed by a learned potential and then loosely by DFT, which in a few left the potential's cell as it was.", "In our tests the cohesive energies of 22 transition metals missed by 0.4 eV per atom on average, and a compound carries its elements' errors in proportion.", "Our list of phases has no other structure of this formula, so none was compared.", "The relaxed crystal is itself among the listed phases, one from the Materials Project.", "The gap in r²SCAN is typically 20 to 30% too narrow, by our tests."], "values": {"formation_energy_eV_per_atom": -2.687, "energy_above_hull_meV_per_atom": 129, "cohesive_energy_eV_per_atom": 5.46, "band_gap_eV": 1.97, "gap_is_direct": false, "least_direct_gap_eV": 2.05, "density_g_per_cm3": 5.75, "volume_Å3_per_atom": 12.61, "magnetic_order": "none", "dimensions_of_bonding": 3, "is_polar": false, "nearest_neighbours_Å": {"V–O": 1.87, "In–O": 2.11, "Sr–O": 2.82}, "neighbours": {"Sr": "12 O at 2.82 Å [SrO₁₂ cuboctahedron]", "In": "6 O at 2.11 Å [InO₆ octahedron]", "V": "6 O at 1.87 Å [VO₆ octahedron]", "O": "1 V at 1.87 Å, 1 In at 2.11 Å (V–O–In 180°) and 4 Sr at 2.82 Å"}, "shortest_distances_of_other_pairs_Å": {"Sr–In": 3.45, "Sr–V": 3.45, "Sr–Sr": 3.98, "In–V": 3.98}, "lowest_mixture_of_other_formulas": [{"formula": "Sr3V2O8", "space_group": "R-3m", "share_of_atoms": 0.65, "formation_energy_eV_per_atom": -3.125, "structure_is_from": "the Materials Project"}, {"formula": "SrIn2O4", "space_group": "Pnma", "share_of_atoms": 0.35, "formation_energy_eV_per_atom": -2.242, "structure_is_from": "the Materials Project"}], "energy_above_that_mixture_meV_per_atom": 129}, "structure": {"cell": {"a": 7.96}, "sites": [["Sr", "8c", 0.25, 0.25, 0.25], ["In", "4a", 0, 0, 0], ["V", "4b", 0.5, 0.5, 0.5], ["O", "24e", 0.2654, 0, 0]], "relaxed_in": "r²SCAN", "before_relaxation": {"source": "a calculated one from the Materials Project", "space_group": "Fm-3m", "cell": {"a": 8.065}, "sites": [["Sr", "8c", 0.25, 0.25, 0.25], ["In", "4a", 0, 0, 0], ["V", "4b", 0.5, 0.5, 0.5], ["O", "24e", 0.2649, 0, 0]]}}, "notes_on_the_results": {"notes": ["Through its 12 O, Sr shares faces with 6 Sr, 4 In and 4 V, and corners with 12 Sr. Through its 6 O, In shares faces with 8 Sr, and corners with 6 V. Through its 6 O, V shares faces with 8 Sr, and corners with 6 In.", "The formation energy is relative to fcc Sr (ferromagnetic in r²SCAN, unlike the real metal; the moments lower that metal by about 8 meV per Sr atom), tetragonal In, bcc V and O₂ molecules.", "No moments survive from a start with parallel spins.", "The band gap is indirect, from Γ to X. The least direct gap lies at X."]}, "run_times": {"relaxation_and_ground_state": ["The learned potential PET-OMat, first guess at the structure, which DFT may not use (10 atoms): 6 s on 4 vCPUs (AMD EPYC).", "r²SCAN single point, 2 runs (10 atoms): 6 s (7×7×7 k-mesh) and 9 s (4×4×4 k-mesh, spin-polarised) on 4 vCPUs (AMD EPYC).", "r²SCAN relaxation (10 atoms, 4×4×4 k-mesh, 5 steps): 10 s on 4 vCPUs (AMD EPYC).", "r²SCAN single point with band energies, 2 runs (10 atoms, 4×4×4 k-mesh): 6 s (bands at 6 k-points) and 8 s (bands at 33 k-points) on 4 vCPUs (AMD EPYC).", "Together these used 3.0 vCPU-minutes."]}}